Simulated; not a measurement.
{"material": "Sc(0001) on C-ended Ti₃AlC(111) (antiperovskite structure)", "family": "metal films on conducting carbides and nitrides", "design": {"metal": "Sc(0001)", "substrate": "Ti3AlC(111):C"}, "interface": "Sc(0001) on C-ended Ti₃AlC(111) (antiperovskite structure)", "metal_structure": "hcp", "model": "A clean film on a clean face, at 0 K. It is strained to a common cell with at least six of its atoms to a layer, and never to a smaller one or a multiple of that, even where the two lattices match, so it usually meets the face at many different sites. The work of adhesion is the work to part them, or twice the metal's surface energy if that is less. The contact angle follows from it by the Young–Dupré equation.", "method": "r²SCAN+rVV10 with PAW at 450 eV, in the DFT code. The learned potential PET-MAD searched for the face's reconstruction and the film's placing, and DFT relaxed the lowest that it found, with the ceramic's lower half held and the film's outer layers rigid. There is no dipole correction. Each material's crystal and surface energy, and an insulator's band edges, were calculated once beforehand, and aren't among this design's timed runs.", "check_against_measurements": {"summary": "The work of adhesion was compared with published wetting, mostly read at second hand (Samsonov 1980, Xiao 1996, Nicholas 1998, Frage 2002, and others). Nearly all is of liquid drops, whose works were divided by 0.78, the median ratio of the liquids' measured tensions to the calculated surface energies. Only six pairs on these crystals were scored, too few for a verdict. Changes between Ag, Cu, Co and Ni on TiN were 0.89 J/m² off, against 1.68 for predicting none. The one change of substrate was 2.7 J/m² off, against a single doubtful angle for Co on ZrN, so the least change is supported only for a change of metal. On TiN and TiC, Ag, Cu, Co and Sn came out 0.5 to 1.2 J/m² too high. Pairs that reacted in the laboratory or were disputed were left out, though some are allowed here, such as Co on TiC. The angle was not scored, and the height is unchecked. Those six are all on the rock salt structure. Two that were found later, Cu on Mo₂C and Ag on Ti₂SnC, were missed by 0.1 and 0.2 J/m². The second was calculated to wet fully, so its value is just twice silver's surface energy. The other structures are unchecked, as are films of Sb, Bi and compounds.", "properties": {"work of adhesion": {"bar": "missed, with an error in a change of 1.30 J/m² where at most 0.45 was allowed, on 4 independent changes where 8 were needed", "least_change_taken_as_resolved": "1.5 J/m²"}}}, "warnings": ["This face's ending names its highest atoms, or an ionic crystal's highest cation, which needn't make up its whole outer plane."], "work_of_adhesion_J_per_m2": 3.0, "work_to_part_J_per_m2": 4.11, "work_to_part_before_sides_relax_J_per_m2": 4.86, "work_to_part_by_PET_MAD_J_per_m2": 3.89, "given_back_as_sides_relax_J_per_m2": {"film": 0.2, "ceramic": 0.55}, "contact_angle_degrees": 0, "metal_surface_energy_J_per_m2": 1.5, "ceramic_surface_energy_mean_of_both_faces_J_per_m2": 2.89, "first_layer_above_highest_ceramic_atom_angstrom": 1.27, "first_layer_to_nearest_ceramic_atom": {"Sc–Ti": {"least_angstrom": 2.8, "mean_angstrom": 2.99, "film_atoms": 13, "film_atoms_near_the_least": 12, "near_means_within_angstrom": 0.35}, "Sc–Al": {"least_angstrom": 2.88, "mean_angstrom": 3.35, "film_atoms": 13, "film_atoms_near_the_least": 6, "near_means_within_angstrom": 0.35}, "Sc–C": {"least_angstrom": 2.14, "mean_angstrom": 2.38, "film_atoms": 13, "film_atoms_near_the_least": 12, "near_means_within_angstrom": 0.35}}, "in_the_top_angstrom_of_a_cell_of_the_bare_face": "1 C and 3 Ti", "area_angstrom2": 119.9, "film_principal_strains": [-0.0166, -0.0166], "angle_as_laid_between_film_shortest_in_plane_bond_and_face_shortest_repeat_degrees": 13.9, "k_mesh": [3, 3, 1], "crystals": ["Ti₃AlC is indexed in Pm-3m, with a = 4.160 Å, as DFT relaxed it. It started from the Materials Project's entry mp-3271, which PET-MAD relaxed first."], "structure_relaxed_by_PET_MAD": {"cell_angstrom": [[5.884, 10.191, 0.0], [-11.767, 0.0, 0.0], [0.0, 0.0, 28.896]], "elements": ["Ti", "Ti", "Ti", "Ti", "Ti", "Ti", "Ti", "Ti", "Ti", "Ti", "Ti", "Ti", "Al", "Al", "Al", "Al", "C", "C", "C", "C", "Ti", "Ti", "Ti", "Ti", "Ti", "Ti", "Ti", "Ti", "Ti", "Ti", "Ti", "Ti", "Al", "Al", "Al", "Al", "C", "C", "C", "C", "Ti", "Ti", "Ti", "Ti", "Ti", "Ti", "Ti", "Ti", "Ti", "Ti", "Ti", "Ti", "Al", "Al", "Al", "Al", "C", "C", "C", "C", "Ti", "Ti", "Ti", "Ti", "Ti", "Ti", "Ti", "Ti", "Ti", "Ti", "Ti", "Ti", "Al", "Al", "Al", "Al", "C", "C", "C", "C", "Sc", "Sc", "Sc", "Sc", "Sc", "Sc", "Sc", "Sc", "Sc", "Sc", "Sc", "Sc", "Sc", "Sc", "Sc", "Sc", "Sc", "Sc", "Sc", "Sc", "Sc", "Sc", "Sc", "Sc", "Sc", "Sc", "Sc", "Sc", "Sc", "Sc", "Sc", "Sc", "Sc", "Sc", "Sc", "Sc", "Sc", "Sc", "Sc", "Sc", "Sc", "Sc", "Sc", "Sc", "Sc", "Sc", "Sc", "Sc", "Sc", "Sc", "Sc", "Sc"], "positions_angstrom": [[1.485, 4.254, 5.651], [4.427, 9.35, 5.651], [-4.399, 4.254, 5.651], [-1.457, 9.35, 5.651], [-0.001, 1.68, 5.652], [2.94, 6.775, 5.652], [-5.885, 1.68, 5.652], [-2.943, 6.775, 5.652], [-1.488, 4.254, 5.651], [1.454, 9.35, 5.651], [-7.371, 4.254, 5.651], [-4.43, 9.35, 5.651], [-2.943, 1.698, 5.5], [-0.001, 6.793, 5.5], [-8.826, 1.698, 5.5], [-5.885, 6.793, 5.5], [-0.001, 3.397, 6.771], [2.941, 8.492, 6.771], [-5.884, 3.397, 6.771], [-2.942, 8.492, 6.771], [-1.468, 2.549, 7.993], [1.474, 7.644, 7.993], [-7.352, 2.549, 7.993], [-4.41, 7.644, 7.993], [2.942, 10.188, 7.992], [0.0, 5.093, 7.992], [-2.941, 10.188, 7.992], [-5.883, 5.093, 7.992], [-4.415, 2.549, 7.992], [-1.473, 7.644, 7.992], [1.469, 2.549, 7.992], [4.411, 7.644, 7.992], [-0.0, 10.19, 7.977], [-2.942, 5.095, 7.977], [-5.884, 10.19, 7.977], [-8.826, 5.095, 7.977], [-2.942, 1.698, 9.193], [-0.0, 6.794, 9.193], [-8.826, 1.698, 9.193], [-5.884, 6.794, 9.193], [-4.425, 0.812, 10.335], [-1.468, 5.924, 10.44], [-10.316, 0.861, 10.376], [-7.338, 5.953, 10.395], [-2.954, 3.401, 10.44], [0.006, 8.468, 10.397], [-8.799, 3.403, 10.377], [-5.902, 8.516, 10.336], [-1.492, 0.852, 10.392], [1.504, 5.947, 10.334], [-7.359, 0.821, 10.375], [-4.399, 5.953, 10.436], [-0.021, 3.4, 10.4], [2.943, 8.492, 10.372], [-5.87, 3.415, 10.4], [-2.933, 8.475, 10.4], [-5.896, -0.044, 11.582], [-2.943, 5.096, 11.708], [-0.034, 0.03, 11.583], [2.981, 5.107, 11.581], [1.416, 4.339, 12.652], [4.451, 9.206, 12.731], [-4.412, 4.228, 12.963], [-1.521, 9.393, 12.858], [0.068, 1.713, 12.858], [2.807, 6.821, 12.733], [-5.771, 1.693, 12.654], [-2.954, 6.798, 12.966], [-1.461, 4.254, 12.964], [1.564, 9.44, 12.73], [-7.38, 4.176, 12.855], [-4.473, 9.245, 12.653], [-2.804, 1.68, 12.786], [-0.054, 6.924, 12.79], [-8.825, 1.699, 12.783], [-5.969, 6.682, 12.786], [0.239, 3.541, 14.095], [2.939, 8.492, 14.122], [-5.883, 3.113, 14.093], [-3.193, 8.631, 14.094], [-11.555, 5.528, 15.309], [-8.288, 6.76, 15.468], [-10.595, 8.905, 15.466], [-2.94, 5.098, 15.699], [-4.893, 7.61, 15.307], [-7.586, 9.824, 15.466], [1.742, 12.348, 15.306], [-1.785, 8.065, 15.587], [-4.102, 10.462, 15.28], [-6.822, 12.799, 15.596], [-1.123, 11.594, 15.284], [-9.48, 3.416, 15.277], [-6.096, 4.612, 15.585], [-9.695, 5.34, 18.105], [-6.52, 6.238, 18.187], [-8.821, 8.504, 18.188], [-12.881, 4.562, 18.216], [-3.376, 6.958, 18.215], [-5.646, 9.329, 18.106], [-8.01, 11.629, 18.187], [-0.165, 7.643, 18.186], [-2.458, 10.084, 18.131], [-4.748, 12.394, 18.132], [0.645, 10.841, 18.106], [-1.605, 13.222, 18.132], [-4.323, 3.801, 18.215], [-11.539, 5.888, 20.804], [-8.371, 6.671, 20.804], [-10.634, 9.023, 20.804], [-2.94, 5.104, 20.804], [-5.203, 7.455, 20.804], [-7.466, 9.807, 20.804], [2.039, 12.159, 20.804], [-2.035, 8.239, 20.804], [-4.298, 10.591, 20.804], [-6.561, 12.943, 20.804], [-1.13, 11.375, 20.804], [-9.276, 3.536, 20.804], [-6.108, 4.32, 20.804], [-9.729, 5.365, 23.396], [-6.561, 6.149, 23.396], [-8.824, 8.501, 23.396], [-12.897, 4.581, 23.396], [-3.392, 6.933, 23.396], [-5.656, 9.284, 23.396], [-7.918, 11.636, 23.396], [-0.224, 7.717, 23.396], [-2.487, 10.068, 23.396], [-4.75, 12.42, 23.396], [0.681, 10.852, 23.396], [-1.582, 13.204, 23.396], [-4.298, 3.797, 23.396]]}, "structure_relaxed_by_DFT": {"cell_angstrom": [[5.884, 10.191, 0.0], [-11.767, 0.0, 0.0], [0.0, 0.0, 28.896]], "elements": ["Ti", "Ti", "Ti", "Ti", "Ti", "Ti", "Ti", "Ti", "Ti", "Ti", "Ti", "Ti", "Al", "Al", "Al", "Al", "C", "C", "C", "C", "Ti", "Ti", "Ti", "Ti", "Ti", "Ti", "Ti", "Ti", "Ti", "Ti", "Ti", "Ti", "Al", "Al", "Al", "Al", "C", "C", "C", "C", "Ti", "Ti", "Ti", "Ti", "Ti", "Ti", "Ti", "Ti", "Ti", "Ti", "Ti", "Ti", "Al", "Al", "Al", "Al", "C", "C", "C", "C", "Ti", "Ti", "Ti", "Ti", "Ti", "Ti", "Ti", "Ti", "Ti", "Ti", "Ti", "Ti", "Al", "Al", "Al", "Al", "C", "C", "C", "C", "Sc", "Sc", "Sc", "Sc", "Sc", "Sc", "Sc", "Sc", "Sc", "Sc", "Sc", "Sc", "Sc", "Sc", "Sc", "Sc", "Sc", "Sc", "Sc", "Sc", "Sc", "Sc", "Sc", "Sc", "Sc", "Sc", "Sc", "Sc", "Sc", "Sc", "Sc", "Sc", "Sc", "Sc", "Sc", "Sc", "Sc", "Sc", "Sc", "Sc", "Sc", "Sc", "Sc", "Sc", "Sc", "Sc", "Sc", "Sc", "Sc", "Sc", "Sc", "Sc"], "positions_angstrom": [[1.485, 4.254, 5.651], [4.427, 9.35, 5.651], [-4.399, 4.254, 5.651], [-1.457, 9.35, 5.651], [-0.001, 1.68, 5.652], [2.94, 6.775, 5.652], [-5.885, 1.68, 5.652], [-2.943, 6.775, 5.652], [-1.488, 4.254, 5.651], [1.454, 9.35, 5.651], [-7.371, 4.254, 5.651], [-4.43, 9.35, 5.651], [-2.943, 1.698, 5.5], [-0.001, 6.793, 5.5], [-8.826, 1.698, 5.5], [-5.885, 6.793, 5.5], [-0.001, 3.397, 6.771], [2.941, 8.492, 6.771], [-5.884, 3.397, 6.771], [-2.942, 8.492, 6.771], [-1.468, 2.549, 7.993], [1.474, 7.644, 7.993], [-7.352, 2.549, 7.993], [-4.41, 7.644, 7.993], [2.942, 10.188, 7.992], [0.0, 5.093, 7.992], [-2.941, 10.188, 7.992], [-5.883, 5.093, 7.992], [-4.415, 2.549, 7.992], [-1.473, 7.644, 7.992], [1.469, 2.549, 7.992], [4.411, 7.644, 7.992], [0.0, 10.19, 7.977], [-2.942, 5.095, 7.977], [-5.884, 10.19, 7.977], [-8.826, 5.095, 7.977], [-2.942, 1.698, 9.193], [0.0, 6.794, 9.193], [-8.826, 1.698, 9.193], [-5.884, 6.794, 9.193], [-4.443, 0.825, 10.335], [-1.453, 5.908, 10.446], [-10.307, 0.864, 10.392], [-7.346, 5.973, 10.395], [-2.982, 3.4, 10.447], [0.02, 8.471, 10.394], [-8.808, 3.399, 10.391], [-5.889, 8.531, 10.336], [-1.5, 0.843, 10.395], [1.508, 5.931, 10.336], [-7.362, 0.834, 10.392], [-4.39, 5.978, 10.447], [-0.021, 3.394, 10.399], [2.942, 8.492, 10.373], [-5.876, 3.417, 10.399], [-2.928, 8.476, 10.399], [-5.91, -0.062, 11.61], [-2.942, 5.096, 11.72], [-0.04, 0.055, 11.61], [3.009, 5.104, 11.61], [1.384, 4.365, 12.641], [4.449, 9.147, 12.724], [-4.418, 4.255, 12.982], [-1.532, 9.402, 12.871], [0.082, 1.722, 12.872], [2.755, 6.86, 12.725], [-5.736, 1.715, 12.642], [-2.932, 6.796, 12.981], [-1.474, 4.238, 12.982], [1.621, 9.47, 12.724], [-7.376, 4.163, 12.871], [-4.472, 9.208, 12.642], [-2.822, 1.696, 12.776], [-0.058, 6.899, 12.776], [-8.826, 1.699, 12.785], [-5.946, 6.692, 12.777], [0.249, 3.533, 14.103], [2.942, 8.494, 14.144], [-5.89, 3.115, 14.103], [-3.183, 8.64, 14.103], [-11.559, 5.51, 15.282], [-8.332, 6.728, 15.443], [-10.601, 8.952, 15.443], [-2.94, 5.098, 15.669], [-4.873, 7.617, 15.284], [-7.541, 9.805, 15.442], [1.726, 12.356, 15.283], [-1.764, 8.024, 15.588], [-4.067, 10.454, 15.26], [-6.879, 12.808, 15.59], [-1.134, 11.634, 15.26], [-9.505, 3.394, 15.26], [-6.063, 4.653, 15.588], [-9.685, 5.317, 18.075], [-6.529, 6.253, 18.167], [-8.823, 8.497, 18.177], [-12.878, 4.564, 18.187], [-3.389, 6.953, 18.188], [-5.638, 9.342, 18.075], [-8.027, 11.607, 18.169], [-0.148, 7.633, 18.168], [-2.449, 10.068, 18.11], [-4.767, 12.383, 18.111], [0.621, 10.834, 18.075], [-1.604, 13.232, 18.11], [-4.32, 3.785, 18.187], [-11.539, 5.885, 20.757], [-8.371, 6.669, 20.757], [-10.634, 9.021, 20.757], [-2.94, 5.102, 20.757], [-5.203, 7.453, 20.757], [-7.466, 9.805, 20.757], [2.039, 12.157, 20.757], [-2.034, 8.237, 20.757], [-4.297, 10.589, 20.757], [-6.56, 12.941, 20.757], [-1.129, 11.373, 20.757], [-9.276, 3.534, 20.757], [-6.108, 4.318, 20.757], [-9.728, 5.363, 23.35], [-6.56, 6.147, 23.35], [-8.823, 8.498, 23.35], [-12.897, 4.579, 23.35], [-3.392, 6.931, 23.35], [-5.655, 9.282, 23.35], [-7.918, 11.634, 23.35], [-0.224, 7.715, 23.35], [-2.487, 10.066, 23.35], [-4.75, 12.418, 23.35], [0.681, 10.85, 23.35], [-1.582, 13.202, 23.35], [-4.297, 3.795, 23.35]]}, "work_of_adhesion_is_capped": "The calculated work to part is larger than the metal's own work of cohesion, so the work of adhesion is the latter. The work to part is the interface's, and a margin of under about 0.1 J/m² doesn't settle which would break first.", "notes_on_the_results": {"warnings": ["The ceramic's top, from which the height is taken, is at its highest C, and 0.34 Å above the bare face's. Of the atoms in its outer 1 Å, 4 of 4 C have risen by 0.29 to 0.34 Å, 3 of 12 Ti have risen by 0.12 Å and 6 of 12 Ti have sunk by 0.14 to 0.22 Å. The rest have kept their heights within 0.1 Å."]}, "run_times": ["search of a film's placings with PET-MAD (132 atoms): 71 s on 16 vCPUs (Intel Xeon).", "r²SCAN+rVV10 relaxation of a slab, 5 runs (52 to 132 atoms): 38 to 858 s each on 16 vCPUs (AMD EPYC)."]}